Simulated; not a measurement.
{"fragment": "Cu(Me-amd)", "formula": "CuC4H9N2", "covered_by": "Me-amd*, 4 in the cell, or 2.2 a nm²", "abbreviations": {"Me-amd": "N,N'-dimethylacetamidinate, C4H9N2"}, "face": "θ-CuAl₂(001)", "about": "Part of a network of reactions for the thermal atomic layer deposition of CuAl2 on itself. The slab was cut from the crystal at rev-vdW-DF2's lattice (a = 6.044, c = 4.870 Å), and is 7.1 Å thick, with its lowest 55% of atoms held and Al outermost. In rev-vdW-DF2 it had the lowest surface energy of 29 endings of 9 low-index faces that aren't polar, each in its smallest cell, at chemical potentials midway between those of the film's equilibria with its two neighbouring solids. In rev-vdW-DF2's tests of this slab with Cl, CO and an adatom, a finer k-mesh than the energies' moved an energy of adsorption by up to 0.07 eV (5.8%), a wider cell (where the site was the same) by 0.02 eV (1.8%), and more held layers by 0.10 eV (8.0%), where the percentages are of those energies' mean size. The film is taken to be this form of the crystal, though it may grow in another, or be amorphous.", "method": "Plane-wave PAW DFT in our DFT code. rev-vdW-DF2 made the structures and vibrations, from starts that learned potentials proposed, and r²SCAN+rVV10, optB88-vdW and RPBE are single points on those structures. optB88-vdW is close kin to rev-vdW-DF2, so their agreement shows little. RPBE has no dispersion, so it binds large fragments too weakly, to the slab and to each other. A star marks what is adsorbed. Energies are electronic, with no zero-point energy unless they say so. PET-MAD ran with D3 dispersion. The slab is Al80Cu30, with its lowest 60 atoms held, in a cell of 1.83 nm² by 25 Å, with a dipole correction. Its k-mesh is 2×2 shifted for structures and 3×3 for energies, which are extrapolated from a Gaussian smearing of 0.2 eV. Each energy had a search for lower electronic states. rev-vdW-DF2's also tested for a magnet, and the other methods have spin only where it found one. In a bond or a structure the slab's atoms are marked (s) and the layer's (l), and z is from the slab's highest atom under the layer alone. Atoms count as bonded within 1.22 times the sum of their covalent radii plus 0.1 Å, and hollows of different stacking aren't told apart. Wavenumbers are with the slab held still, so by the reduced mass the stretch of a bond to one of its atoms is too low, by up to about half where that atom is much the lighter. The layer is held still too, so the stretch of a heavy atom's bond to one of its light atoms can be several times too low. The layer's copies are spectators, and whatever the equation names is added to them. Every structure has that same count, which stay whole on the slab but are arranged anew, and its energy is taken against the layer alone, as its own search arranged it, which needn't be the lowest way. What is added can squeeze the spectators into the rest of a small cell, which can cost more than on a wide face at this coverage. Only a metal atom that is added, bare or in a complex, may bond to spectators, and not if one of its ligands is their like. Any other bond to one counts as another species, and so as another step. Whether such a layer would form, or last at a process's temperature, isn't tested here.", "the_layer_alone_in_rev-vdW-DF2": {"copies_by_their_bonds": {"N to 1 Al (×2)": 4}}, "known_errors": ["Against 9 binding energies of H, O and small molecules on Ru, Rh and Ir, derived from measurements, the mean absolute error was 0.33 eV (29% of the mean size) in rev-vdW-DF2, 0.49 (43%) in r²SCAN+rVV10, 0.33 (29%) in optB88-vdW and 0.29 (25%) in RPBE. In rev-vdW-DF2, all of them were too strong. RPBE's error is mostly that of NH₃ and two alkanes, which it binds too weakly or not at all. In rev-vdW-DF2, 7 differences between them of over 0.2 eV (0.61 on average) were 25% off, and 100% had the right sign. So rev-vdW-DF2 missed our pass mark (0.2 eV and 25%, with differences under 50% off and 85% right in sign). Trends between faces are barely tested. No measured case had a halogen, a precursor or a large ligand, or was on Mo or a compound.", "In all 26 whole reactions that were checked against tabulated enthalpies (of metal halides, carbonyls and RuO₄), all four methods put the way from the gaseous precursor to the film too far uphill, by a mean 1.6 to 1.9 eV a molecule (47% to 57% of the mean size). Their spread doesn't show this error, and how it's shared among the steps is unknown.", "That check is of clean faces. Among spectators only two values were checked, water's binding among O on Ru and CO's barrier to burning among O on Rh (with 0.44 of a layer, against the measured 0.5), and the mean absolute error was 0.18 eV (20% of the mean size) in rev-vdW-DF2, 0.33 (37%) in r²SCAN+rVV10, 0.18 (21%) in optB88-vdW and 0.27 (30%) in RPBE. These are too few for a pass.", "A lower arrangement may exist. A fragment that is no step's reactant has seldom had such a start.", "Of 161 random states and tops on covered faces, a search twice as long from another seed found one lower by over 0.1 eV for 29 (18%), by 1.12 eV at most, and only a higher one for 25. It found one for 1 of the 2 that had none.", "In 14 random cases with no spin in the narrower cells, VASP's r²SCAN+rVV10 gave the saddles' heights over their two ends within 0.008 eV of this program's on average (1.0% of their mean size), and 0.04 eV at worst."], "search": "The learned potential PET-MAD relaxed 56 starts, and then 32 changes to the lowest. The starts brought the free molecule down onto the layer or into a hole in it, or took its poses from the clean face, so a lower form may lie behind a barrier. Some were set aside, as it bonded to a spectator (10 starts); it broke up (9 starts). Another learned potential relaxed the lowest again. DFT relaxed 5 of the proposed structures. The given state is from one that was taken from the path of a step.", "reaction": "Cu(Me-amd)(g) → Cu(Me-amd)*", "its_energy_eV": {"covered": {"rev-vdW-DF2": -4.21, "r²SCAN+rVV10": -4.83, "optB88-vdW": -4.4, "RPBE": -1.99, "range": "2.84 eV, 74% of their mean size (0.62 eV without RPBE)", "signs": "agree"}, "clean": {"rev-vdW-DF2": -4.42, "r²SCAN+rVV10": -4.83, "optB88-vdW": -4.48, "RPBE": -3.41}}, "rise_from_the_clean_face_eV": {"rev-vdW-DF2": 0.21, "r²SCAN+rVV10": 0.0, "optB88-vdW": 0.09, "RPBE": 1.42, "range": "1.42 eV, 330% of their mean size (0.21 eV without RPBE)", "signs": "too near zero to tell"}, "in_rev-vdW-DF2": {"bonded": "Cu to 4 Al and 2 Cu; N to 1 Al (×2)", "bonded_on_the_clean_face": "Cu to 4 Al and 1 Cu; N to 1 Al", "bonds_to_the_slab_Å": {"Cu1–Al(s)": [2.4, 2.44, 2.44, 2.5], "Cu1–Cu(s)": [2.46, 2.56], "N6–Al(s)": [2.01], "N12–Al(s)": [2.11]}, "own_bonds_Å": {"C2–N6": 1.47, "N6–C7": 1.32, "C7–C8": 1.51, "Cu1–N12": 2.09, "C7–N12": 1.38, "N12–C13": 1.48}, "bader_charge_e": -1.79, "bader_charges_e": {"Cu1": -0.85, "C2": 0.3, "N6": -1.33, "C7": 0.96, "C8": 0.01, "N12": -1.27, "C13": 0.3}, "work_function_eV": {"the_layer_alone": 2.29, "with_it": 2.02}, "to_the_nearest_spectators_Å": ["N6–H(l) 2.55", "H9–H(l) 2.61", "H3–H(l) 2.67"], "structure_Å": "Cu1 0.00 0.00 -0.08; C2 -3.76 -0.77 2.41; H3 -4.13 -1.70 1.96; H4 -3.60 -0.94 3.49; H5 -4.55 -0.01 2.28; N6 -2.52 -0.39 1.74; C7 -1.86 0.67 2.19; C8 -2.39 1.43 3.38; H9 -1.88 2.39 3.49; H10 -2.26 0.85 4.32; H11 -3.46 1.62 3.25; N12 -0.74 1.11 1.54; C13 0.32 1.66 2.41; H14 1.19 1.88 1.78; H15 0.02 2.60 2.91; H16 0.61 0.93 3.18; Al(s) -0.12 0.10 -2.57; Cu(s) 1.33 1.82 -1.27; Cu(s) 0.00 -2.21 -1.16; Al(s) -2.08 -1.27 -0.02; Al(s) 2.31 -0.53 -0.43; Al(s) -0.94 2.25 -0.22; H(l) -2.02 -2.81 2.38; H(l) -3.71 4.24 3.65; H(l) -5.25 -3.89 3.01"}, "notes": ["Some of the clean face's values are from a cell of another width."], "doubts": ["Some of these results are doubtful; see the notes after them."], "notes_on_the_results": {"doubts": ["Cu(Me-amd)*, with the layer, moves an atom of the slab by about 0.89 Å, so it doesn't simply lie on the face as that was cut.", "On PET-MAD 10 of 56 starts of Cu(Me-amd)* broke up, so it may split where it reaches the slab, as most of those starts put it in a ready hole in the layer. Its state is only the lowest that stayed whole.", "In rev-vdW-DF2 1 of 5 starts of Cu(Me-amd)* on the clean face didn't stay as they were. The lowest of those became Cu* + Me-amd*, 0.28 eV below the given state, which may be short-lived."]}, "run_times": ["a search for a fragment's layers with the learned potential PET-MAD (230 atoms): 6,052 s on 16 vCPUs (AMD EPYC).", "anneals by molecular dynamics, and relaxations with a learned potential, and not DFT (170 atoms): 183 s on one shared H100.", "relaxations with a learned potential, and not DFT, 2 runs (170 to 186 atoms): 3 s each on one shared H100.", "rev-vdW-DF2 relaxation of a slab in our DFT code, 10 runs (170 to 186 atoms): 210 to 1,160 s each on 16 vCPUs (AMD EPYC, Intel Xeon).", "rev-vdW-DF2 single point on a slab in our DFT code, with a search for lower electronic states, 4 runs (170 to 186 atoms): 59 to 435 s each on 16 vCPUs (AMD EPYC, Intel Xeon).", "a search for a fragment's poses with the learned potential PET-MAD (126 atoms): 1,882 s on 16 vCPUs (AMD EPYC).", "a search for a fragment's poses among spectators with the learned potential PET-MAD (186 atoms): 1,687 s on 16 vCPUs (Intel Xeon).", "r²SCAN+rVV10 single point on a slab in our DFT code, with a search for lower electronic states, 2 runs (170 to 186 atoms): 377 to 474 s each on 16 vCPUs (Intel Xeon).", "optB88-vdW single point on a slab in our DFT code, with a search for lower electronic states, 2 runs (170 to 186 atoms): 120 to 218 s each on 16 vCPUs (Intel Xeon).", "RPBE single point on a slab in our DFT code, with a search for lower electronic states, 2 runs (170 to 186 atoms): 101 to 202 s each on 16 vCPUs (Intel Xeon).", "rev-vdW-DF2 force constants of an adsorbate by finite differences in our DFT code, 3 runs (186 atoms): 732 to 944 s each on 16 vCPUs (AMD EPYC)."]}